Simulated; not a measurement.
{"formula": "Ra2SiSe2S2", "space_group": "P2_1/m", "property": "relaxed structure and formation energy", "method": {"name": "r²SCAN+rVV10", "program": "dft", "known_error": "On compounds with a large volume per atom in our tests, it missed measured formation enthalpies by 0.06 eV per atom and volumes by 1.7% on average."}, "notes": ["A learned potential took the relaxation's first steps, and DFT finished it. No distortion of lower symmetry was looked for, except any that an order of spins or orbitals brings, so the crystal may be unstable against one.", "The values with spin–orbit coupling rest on a further run, with no atom moved. All the others leave it out.", "The hull is built from a list of measured and predicted phases of these elements, in the same method. Most of those were relaxed by a learned potential and then loosely by DFT, which in a few left the potential's cell as it was.", "A label such as Ra1 counts that element's sites, in the structure's order.", "The formation energy is relative to bcc Ra, diamond Si, trigonal Se and orthorhombic S₈.", "Our list of phases has no other structure of this formula, so none was compared.", "Nearly all the compounds of Ra from which the hull is built are copies of like elements' compounds, so a missing competing phase is likelier than usual.", "Radium has no stable isotope, so this crystal is radioactive.", "The gap in r²SCAN+rVV10 is typically 20 to 30% too narrow, by our tests."], "values": {"formation_energy_eV_per_atom": -1.777, "energy_above_hull_meV_per_atom": 0, "cohesive_energy_eV_per_atom": 4.59, "band_gap_eV": 3.26, "gap_is_direct": true, "least_direct_gap_eV": 3.26, "density_g_per_cm3": 5.53, "volume_Å3_per_atom": 30.14, "magnetic_order": "none", "formation_energy_with_spin_orbit_eV_per_atom": -1.774, "band_gap_with_spin_orbit_eV": 3.18, "least_direct_gap_with_spin_orbit_eV": 3.18, "dimensions_of_bonding": 3, "is_polar": false, "nearest_neighbours_Å": {"Si–S": 2.12, "Si–Se": 2.28, "Ra–S": 3.28}, "neighbours": {"Ra1": "4 S (2 at 3.29 and 2 at 3.42 Å), 5 Se at 3.32 to 3.69 Å and 1 Si at 3.66 Å", "Ra2": "4 S (2 at 3.28 and 2 at 3.32 Å) and 4 Se (1 at 3.42, 2 at 3.56 and 1 at 3.62 Å)", "Si": "2 S at 2.12 Å and 2 Se at 2.28 and 2.30 Å [SiS₂Se₂ tetrahedron, angles 107 to 117°]", "Se1": "1 Si at 2.28 Å and 4 Ra (1 at 3.32, 1 at 3.42 and 2 at 3.56 Å)", "Se2": "1 Si at 2.30 Å and 5 Ra at 3.42 to 3.69 Å", "S": "1 Si at 2.12 Å and 4 Ra at 3.28 to 3.42 Å"}, "lowest_mixture_of_other_formulas": [{"formula": "Ra2SiS4", "space_group": "Pnma", "share_of_atoms": 0.5, "formation_energy_eV_per_atom": -1.871, "structure_is_by_analogy": true}, {"formula": "Ra2SiSe4", "space_group": "P2_1/m", "share_of_atoms": 0.5, "formation_energy_eV_per_atom": -1.668, "structure_is_by_analogy": true}], "energy_above_that_mixture_meV_per_atom": -8}, "structure": {"cell": {"a": 6.96, "b": 6.924, "c": 9.266, "beta": 109.1}, "sites": [["Ra", "2e", 0.2077, 0.25, 0.0399], ["Ra", "2e", 0.2814, 0.25, 0.5752], ["Si", "2e", 0.8077, 0.25, 0.216], ["Se", "2e", 0.5993, 0.25, 0.3617], ["Se", "2e", 0.6516, 0.25, 0.956], ["S", "4f", 0.0009, 0.5046, 0.7279]], "relaxed_in": "r²SCAN+rVV10", "before_relaxation": {"source": "a guess, made by putting other elements into another crystal's structure, with its cell estimated from like compounds, by learned potentials and a fit to DFT's volumes", "space_group": "P2_1/m", "cell": {"a": 7.141, "b": 7.027, "c": 9.338, "beta": 108.48}, "sites": [["Ra", "2e", 0.2209, 0.25, 0.0435], ["Ra", "2e", 0.2656, 0.25, 0.5647], ["Si", "2e", 0.8104, 0.25, 0.2147], ["Se", "2e", 0.6097, 0.25, 0.3638], ["Se", "2e", 0.6531, 0.25, 0.9589], ["S", "4f", 0.0041, 0.5074, 0.7323]]}}, "notes_on_the_results": {"notes": ["Through its 5 Se and 4 S, Ra1 shares faces with 4 Ra and 1 Si, edges with 4 Ra and 3 Si, and corners with 9 Ra. Through its 4 Se and 4 S, Ra2 shares faces with 2 Ra, edges with 6 Ra and 3 Si, and corners with 7 Ra and 2 Si. Through its 2 Se and 2 S, Si shares a face with 1 Ra, edges with 6 Ra, and corners with 2 Ra.", "The relaxed crystal is itself among the listed phases, one built by analogy with a form of Ba₂SiSe₂S₂.", "No moments survive from a start with parallel spins.", "The band gap is direct, at Γ. The valence bands are as high at the zone-boundary point k = (0.5, 0, −0.5), to within 0.01 eV. Here k is in the reciprocal axes of the conventional cell."]}, "run_times": {"relaxation_and_ground_state": ["The learned potential PET-MAD, first guess at the structure, which DFT may not use (14 atoms): 14 s on 4 vCPUs (AMD EPYC).", "r²SCAN+rVV10 single point, 2 runs (14 atoms): 41 s (18 k-points) and 89 s (24 k-points, spin-polarised) on 4 vCPUs (Intel Xeon).", "r²SCAN+rVV10 single point (14 atoms, 96 k-points): 20 s on 16 vCPUs (Intel Xeon).", "r²SCAN+rVV10 relaxation (14 atoms, 24 k-points, 8 steps): 73 s on 16 vCPUs (Intel Xeon).", "r²SCAN+rVV10 single point with band energies, 2 runs (14 atoms, 24 k-points): 18 s (bands at 18 k-points) and 38 s (bands at 75 k-points) on 16 vCPUs (Intel Xeon).", "r²SCAN+rVV10 single point with band energies (14 atoms, 24 k-points, bands at 8 k-points): 54 s on 4 vCPUs (Intel Xeon).", "r²SCAN+rVV10+SOC single point with band energies (14 atoms, 18 k-points, bands at 13 k-points): 2.1 min on 16 vCPUs (Intel Xeon).", "Together these used 86 vCPU-minutes."]}}